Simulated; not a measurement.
{"formula": "CuMnTe2", "space_group": "P-4m2", "property": "magnetic ground state among collinear orders", "method": {"name": "r²SCAN+rVV10", "program": "dft", "known_error": "On metals of V to Ni other than oxides and halides in our tests, it told rightly whether a magnet has a net moment or is an antiferromagnet in 82 of 96, made strong magnets' net moments 14% too large on average, and gave moments to 13 of 22 that have no magnetic order. Its competing phases and elements may have used any of our builds. Put on one zero, their energies agreed within 0.13 meV per atom in nine of ten, but about one magnetic run in fifty ended in another state."}, "notes": ["The moments are spins alone, and a site's is that within a sphere whose radius is about 0.4 of its atom's shortest bond.", "The values with spin–orbit coupling rest on a further run, with no atom moved and the spins started along c. All the others leave it out.", "The polarisation is averaged over about 0.1 eV.", "r²SCAN+rVV10 can give a metal moments that are too large, or that the real one lacks, and can choose the wrong order."], "caution": "Some of these results are doubtful; see the notes after them.", "structure": {"cell": {"a": 4.25, "c": 6.037}, "sites": [["Cu", "1a", 0, 0, 0], ["Mn", "1c", 0.5, 0.5, 0.5], ["Te", "2g", 0, 0.5, 0.2333]], "relaxed_in": "r²SCAN+rVV10", "starting_structure": "a calculated one from the Alexandria database"}, "values": {"magnetic_order": "ferromagnetic", "kind_of_order_is_decided_in_this_method": true, "net_moment_μB_per_formula_unit": 4.0, "magnetisation_T": 0.43, "site_moments_μB": {"Cu": -0.15, "Mn": 4.16, "Te": -0.1}, "spin_polarisation_at_fermi_level_percent": 100, "whole_band_gap_of_the_insulating_spin_eV": 1.6, "with_spin_orbit": {"sizes_of_spin_moments_μB": {"Cu": 0.15, "Mn": 4.17}, "net_spin_moment_μB_per_formula_unit": 4.03}, "without_it_on_the_same_k_points": {"sizes_of_spin_moments_μB": {"Cu": 0.15, "Mn": 4.16}, "net_spin_moment_μB_per_formula_unit": 4.0}, "list_of_orders": [{"order": "parallel spins", "energy_meV_per_magnetic_atom": 0}, {"order": "spins opposed in none of the Mn–Mn pairs at 4.27 Å and half at 5.98 Å", "energy_meV_per_magnetic_atom": 40}, {"order": "spins opposed in half of the Mn–Mn pairs at 4.27 Å and all at 5.98 Å", "energy_meV_per_magnetic_atom": 51}, {"order": "spins opposed in none of the Mn–Mn pairs at 4.27 Å and all at 5.98 Å", "energy_meV_per_magnetic_atom": 82}, {"order": "spins opposed in all of the Mn–Mn pairs at 4.27 Å and none at 5.98 Å", "energy_meV_per_magnetic_atom": 170}]}, "ground_state": {"method": "r²SCAN+rVV10", "program": "dft", "energy_above_hull_meV_per_atom": 71}, "notes_on_the_results": {"notes": ["By their coarse meshes of k-points, the list's energies can be several meV off.", "This is the lowest state found from seven collinear starts. The list's distances and energies, per Mn, are from rougher runs with fewer k-points, on the structure relaxed from parallel spins. With the two compared states relaxed and with the full k-points, the best other state of short period (spins opposed in half of the pairs at 4.27 Å and all at 5.98 Å) lies 53 meV per Mn higher. An order that turns over less often, as with two layers up and two down, or unevenly, as with one spin in four, lies closer to parallel spins, at +40 meV per Mn in the rougher runs, but isn't counted as the best other state. The list leaves out further states, from +123 up.", "The Mn ions lie on a symmetry axis and, by a rough count from the net moment, may have their d level partly filled, and no run started from a Jahn–Teller distortion that alternates from ion to ion. So r²SCAN+rVV10 could have missed a gap that needs such a distortion, or an order of the orbitals or charges.", "It is a half-metal, with its gap in the minority spin."]}}